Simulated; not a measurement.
{"formula": "Mg4Pd15Zn", "space_group": "P4/mmm", "property": "optical response and colour of a metal", "method": {"name": "r²SCAN", "program": "dft", "known_error": "In our tests on 21 metals, its reflectance near 633 nm missed the measured one by 4 percentage points in the median, but by 19 to 28 in copper, TiN and AuAl₂, and in an earlier test by 38 in VN."}, "notes": ["The spectrum is that of independent particles, without local fields or spin–orbit coupling. The free electrons' damping isn't calculated, but taken as 0.1 eV. The transitions between bands are smeared by 0.1 eV, and their lifetimes, which would smooth peaks and dips, are left out.", "A reflectance is a flat surface's at normal incidence, and the colour is that of its mirror reflection in daylight. They and ε are means over polarisations. The film is free-standing and has that mean ε, and the sunlight is AM1.5G. The sphere is far smaller than the wavelength, and a value for a range is a mean over photon energy. The dip is the lowest clear local minimum from 390 to 750 nm, and its place is only rough.", "The lowest plasmon is taken as the first energy at which ε₁ rises through zero with an ε₂ under 2, or under 5 if that zero is sharp."], "structure": {"cell": {"a": 3.922, "c": 19.587}, "sites": [["Mg", "2g", 0, 0, 0.1971], ["Mg", "2g", 0, 0, 0.3992], ["Pd", "1c", 0.5, 0.5, 0], ["Pd", "2e", 0, 0.5, 0.5], ["Pd", "2h", 0.5, 0.5, 0.198], ["Pd", "2h", 0.5, 0.5, 0.3991], ["Pd", "4i", 0, 0.5, 0.0966], ["Pd", "4i", 0, 0.5, 0.2984], ["Zn", "1a", 0, 0, 0]], "relaxed_in": "r²SCAN", "starting_structure": "a calculated one from the Alexandria database"}, "values": {"unscreened_plasma_energy_of_free_electrons_eV": 5.2, "least_unscreened_plasma_energy_over_polarisations_eV": 5.03, "polarisation_of_plasmon_and_onset": "none, as they are those of the mean ε", "lowest_plasmon_eV": null, "interband_onset_eV": null, "reflectance_percent": {"450 nm": 61, "550 nm": 59, "633 nm": 58, "650 nm": 59}, "permittivity_at_633_nm": {"ε1": -5.2, "ε2": 16}, "dip_in_reflectance": {"wavelength_nm": 620, "reflectance_percent": 57}, "interband_ε2": {"0.5 eV": 79, "0.75 eV": 51, "1 eV": 25, "1.25 eV": 17, "1.5 eV": 17, "2 eV": 17, "3 eV": 10, "5 eV": 4.5}, "plasmonic_quality_−ε1/ε2_at_633_nm": 0.32, "colour_CIELAB": {"L*": 81, "a*": 0, "b*": -2, "C*": 2}, "sunlight_absorbed_by_an_opaque_piece_percent": 32, "daylight_through_a_10_nm_film_percent": 25, "width_of_hyperbolic_range_eV": 0.0, "absorption_of_a_small_sphere_in_water_um2_per_um3": {"400 to 700 nm": 17, "700 to 1350 nm": 5.2}, "mean_interband_ε2_from_800_to_2500_nm": 34}, "ground_state": {"method": "r²SCAN", "program": "dft", "energy_above_hull_meV_per_atom": 19, "magnetic_order": "none"}, "notes_on_the_results": {"notes": ["The free electrons' plasma energy is 5.20 eV (5.3 across c and 5.0 along c). The mean ε₁ first rises through zero at 7.25 eV, but with an ε₂ of 2.5 that is too damped to count as a plasmon. With such a loss a zero counts only if its width is under a fifth of its energy, and this one's width is more than that energy. The mean ε has no plasmon up to 24 eV.", "Up to 8 eV, the mean ε₂ of the transitions between bands has a local peak of 7.3 at 4.4 eV. It is already over 1 at 0.3 eV, the lowest energy that is looked at, so no onset is given.", "Between 0.5 and 5 eV, a small sphere of it in water absorbs with its most prominent peak at 3.94 eV, where its cross-section for each volume is 72 μm² per μm³ and ε is −2.5 + 5.7i. By 5 eV that cross-section has risen further, to 114. The sphere's plasmon needs ε₁ near −3.5 and a small ε₂.", "From 7.22 eV to 7.31 eV, ε₁ is negative for one polarisation and positive for another. But to count as hyperbolic it has to be larger in size than ε₂ in both, and no such range is 0.05 eV wide. Within that stretch it comes nearest at 7.27 eV, where ε is 0.03 + 2.4i across c and −0.03 + 2.5i along c."]}, "run_times": {"this_property": ["r²SCAN single point with independent-particle optics (20 atoms, 256 k-points, 128-point k-mesh for the optics, 332 bands, k·p interpolation between the k-points): 11 min on 4 vCPUs (Intel Xeon)."]}}